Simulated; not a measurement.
{"formula": "TbVO4", "space_group": "I4_1/amd", "property": "relaxed structure and ground state", "method": {"name": "r²SCAN", "program": "our DFT code", "in_general": "The crystal is relaxed with density functional theory in our DFT code, a plane-wave PAW code, using r²SCAN, a meta-GGA functional, with spin. DFT starts from a learned potential's guess (PET-MAD or PET-OMat) where that lies near the starting structure, and from the starting structure too where the guess goes far. A few collinear magnetic orders are tried wherever a moment survives, and the relaxation keeps the starting symmetry unless such an order lowers it. All this is at 0 K, for perfectly ordered crystals, without zero-point energy, spin–orbit coupling, a Hubbard U or long-range dispersion forces.", "caveats": ["Holding 4f in the core leaves false steps in formation energy. Beyond La's own error against measurement, our sesquioxides in plain r²SCAN are bound too weakly by 0.4 eV for each Pr, 0.25 for Nd and 0.1 for Sm, and too strongly by up to 0.1 for Tb to Er and 0.2 for Tm.", "The steps are smaller in alloys. The energy above competing phases mostly cancels these steps. A frozen 4f shell overstates the lanthanides' contraction. In our r²SCAN tests against measured cells, insulators' volumes were typically 2% too large with Pr or Nd and 1 to 2% too small with Dy to Tm, against 0.5% too large with Y, La or Lu.", "Tb's filled 4f level can really lie above the anions' bands, and narrow the gap greatly. Tb₂O₃'s measured optical gap is 3.8 eV (quoted by Gillen et al., arXiv:1208.0503), while in our test HSE06 gave 5.1 with that shell frozen.", "Our PAW files hold the 4f electrons of Tb in the core, as those of a trivalent ion, so its 4f moments and levels are left out unless a method treats that shell by name."]}, "notes": ["Tb is calculated as trivalent, with its 4f electrons held in the core, so their moment and levels are left out. Its PAW file is pslibrary's, regenerated by Quantum ESPRESSO 7.5's atomic code with an added f projector that was set by agreement with VASP.", "Holding 4f in the core leaves false steps in formation energy. Beyond La's own error against measurement, our sesquioxides in plain r²SCAN are bound too weakly by 0.4 eV for each Pr, 0.25 for Nd and 0.1 for Sm, and too strongly by up to 0.1 for Tb to Er and 0.2 for Tm. Gd's and Lu's, with 4f in the valence, are 0.15 and 0.2 too weak on that scale. The steps are smaller in alloys. The energy above competing phases mostly cancels these steps. A frozen 4f shell overstates the lanthanides' contraction. In our r²SCAN tests against measured cells, insulators' volumes were typically 2% too large with Pr or Nd and 1 to 2% too small with Dy to Tm, against 0.5% too large with Y, La or Lu. Tb's filled 4f level can really lie above the anions' bands, and narrow the gap greatly. Tb₂O₃'s measured optical gap is 3.8 eV (quoted by Gillen et al., arXiv:1208.0503), while in our test HSE06 gave 5.1 with that shell frozen."], "structure": {"origin_choice": 2, "cell": {"a": 7.157, "c": 6.291}, "sites": [["Tb", "4a", 0, 0.75, 0.125], ["V", "4b", 0, 0.25, 0.375], ["O", "16h", 0, 0.0667, 0.2015]], "relaxed_in": "r²SCAN", "starting_structure": "a measured one from the Crystallography Open Database", "before_relaxation": {"space_group": "I4_1/amd", "origin_choice": 2, "cell": {"a": 7.177, "c": 6.329}, "sites": [["Tb", "4a", 0, 0.75, 0.125], ["V", "4b", 0, 0.25, 0.375], ["O", "16h", 0, 0.065, 0.201]]}}, "values": {"volume_Å3_per_atom": 13.43, "density_g_per_cm3": 5.64, "band_gap_eV": 3.35, "least_direct_gap_eV": 3.35, "magnetic_order_without_4f_moments": "none"}, "measured": ["Measured at an unlisted temperature: a = 7.177 Å and c = 6.329 Å (Fuess and Kallel, Journal of Solid State Chemistry 5, 11, 1972; COD 1526059). The relaxed volume is 1.1% smaller. In the measured cell, the relaxed fractional coordinates put every atom within 0.02 Å of its measured place."], "notes_on_the_results": {"notes": ["Relaxed TbVO₄: space group I4_1/amd, 12 atoms in the primitive cell, 13.43 Å³ per atom, 5.64 g/cm³", "Neighbours: Tb has 8 O (4 at 2.32 and 4 at 2.44 Å) [distorted TbO₈ triangular dodecahedron]. V has 4 O at 1.71 Å [VO₄ tetrahedron, angles 100 to 114°]. O has 1 V at 1.71 Å and 2 Tb at 2.32 and 2.44 Å. The shortest Tb–V distance is 3.15 Å, Tb–Tb 3.91 Å and V–V 3.91 Å.", "Formation energy: −3.310 eV per atom, from hcp Tb (space group P6_3/mmc; taken without spin, though weak 5d moments would lower it by about 20 meV per atom), bcc V (space group Im-3m) and O₂ molecules.", "Magnetism: no moments survive from a start with parallel spins. Tb's 4f moment is left out, since its 4f electrons are held in the core.", "Band gap (r²SCAN): 3.35 eV, direct, at Γ."]}, "run_times": {"this_calculation": ["Our DFT code, r²SCAN single point, 2 runs (12 atoms): 6 s (4×4×4 k-mesh, spin-polarised) and 10 s (256 k-points) on 4 vCPUs.", "Our DFT code, r²SCAN relaxation (12 atoms, 4×4×4 k-mesh, 6 steps): 7 s on 4 vCPUs (AMD EPYC 9R45).", "Our DFT code, r²SCAN single point with band energies, 3 runs (12 atoms, 4×4×4 k-mesh): from 6 s (bands at 9 k-points) to 9 s (bands at 60 k-points) on 4 vCPUs, summing to 21 s.", "Together these used 2.9 vCPU-minutes."]}}